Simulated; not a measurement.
{"formula": "Fe2Si3", "space_group": "P-3m1", "property": "orbital make-up of the electronic states", "method": {"name": "r²SCAN, with Löwdin's projections of the states", "program": "our DFT code", "known_error": "In our tests on 61 crystals, our DFT code and VASP agreed within 0.05 eV on a centre and 1 point on a share nine times in ten, but another choice of orbitals often changes a share by 10 to 60% of itself, and typically moves a centre by 0.1 eV, or by 0.3 for an early metal's d and 0.7 for a metal's p."}, "notes": ["Our DFT code projects the states on free atoms' orbitals, made orthogonal by Löwdin's method, and our own script averages over energy, so counts and shares are approximate.", "A shell's centre is the mean energy of the middle 80% of its filled states, over all its element's atoms, and its marks are the means around their 10% and 90% points. Its count includes its share of the bonds, so a formally empty shell has one too.", "Energies are from the Fermi level, and states are counted down to −12 eV, or −17 for Si 3p. A shell may have gaps between its marks, so its centre is a mean and needn't be a level. Weight in a distant band can pull a mark far out, and the centre too.", "Densities of states are of both spins, and are converged to about 5%, except beside narrow peaks and in dips. Those at the Fermi level are averaged over about 0.1 eV, so beside a steep edge they take in its tail.", "The rest of the states lies in shells that aren't named, such as most elements' outer s, or in no orbital, as between the atoms. Most metals' empty p shells aren't projected on, so their neighbours' counts and shares take in part of that weight.", "The remaining notes are on the crystal's structure and ground state.", "r²SCAN puts the magnetic metals Cr, Fe and Co too low in energy beside many of their compounds, so one that has been made can seem unstable, most of all where that element is among its competing phases."], "structure": {"cell": {"a": 3.807, "c": 4.634}, "sites": [["Fe", "2d", "1/3", "2/3", 0.1513], ["Si", "1a", 0, 0, 0], ["Si", "2d", "1/3", "2/3", 0.6417]], "relaxed_in": "r²SCAN", "starting_structure": "a calculated one from the Alexandria database"}, "values": {"filled_shells": {"Fe 3d": {"electrons_per_atom": 7.3, "centre_eV": -2.01, "lower_mark_eV": -5.2, "upper_mark_eV": -0.5}, "Si 3p": {"electrons_per_atom": 2.8, "centre_eV": -5.03, "lower_mark_eV": -9.8, "upper_mark_eV": -1.5}}, "states_at_the_fermi_level_per_eV_per_atom": 0.62, "mean_states_per_eV_per_atom_in_ranges_from_the_fermi_level": {"−1.5 to 0 eV": 1.06, "−0.3 to 0 eV": 0.67, "0 to 0.3 eV": 0.53, "0 to 1.5 eV": 0.26}, "shares_at_the_fermi_level_percent": {"Fe 3d": 77, "Si 3p": 14, "the rest": 9}, "states_at_the_fermi_level_per_eV_per_atom_of_its_element": {"Fe 3d": 1.18, "Si 3p": 0.14}}, "ground_state": {"method": "r²SCAN", "program": "our DFT code", "energy_above_hull_meV_per_atom": 107, "magnetic_order": "none"}, "notes_on_the_results": {"notes": ["Within 1.5 eV of the Fermi level the density of states, per eV and atom and averaged over about 0.1 eV, is highest (1.75) at −1.10 eV. It stays above half of that from −1.63 to −0.68 eV, which reaches beyond those 1.5 eV. Within 1.5 eV of the Fermi level it is lowest (0.083) at +1.30 eV.", "The remaining notes are on the crystal's structure and ground state.", "Another structure of this formula, one built by analogy with a form of Ru₂Si₃, in space group Pbcn, lies 27 meV per atom below the crystal."]}, "run_times": {"this_property": ["Our DFT code, r²SCAN single point with density of states (5 atoms, 968 k-points, 5,600-point k-mesh for the density of states): 23 s on 4 vCPUs (AMD EPYC)."]}}